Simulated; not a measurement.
{"compound": "Ga2(CH2SiMe3)4(OSiMe3)2", "formula": "C22H62Ga2O2Si6", "g_per_mol": 666.7, "ligands_with_charges_guessed_from_their_bond_lengths": {"CH2SiMe3": "C[Si](C)(C)[CH2-], bound by 1 C in the start", "OSiMe3": "C[Si](C)(C)[O-], bound by 1 O to 2 metal atoms in the start"}, "crystal": "This packing is hypothetical. The start is the measured structure of In2(CH2SiMe3)4(OSiMe3)2 (at 153 K, Dembowski et al., 1993, doi:10.1107/S0108270192013337; COD 2001514), with its In replaced by Ga. A real crystal of the compound, if there is one, may pack or join in another way, which would probably make it less volatile. As it's used here, it's in P-1 and is made of molecules, with 2 C22H62Ga2O2Si6 in a primitive cell.", "method": "Plane-wave PAW DFT in VASP 6.6.1, at 520 eV, without spin–orbit coupling. rev-vdW-DF2 relaxed the crystal, with its cell and in its starting symmetry unless a mode at Γ proved clearly unstable, and the free molecule. r²SCAN-D4, r²SCAN+rVV10 and, in all but the dearest crystals, PBE0-D4 are single points on those structures. The compound is taken to stay this crystal and to evaporate whole: melting, other crystal forms, the loss of a ligand and decomposition weren't calculated, so a value doesn't show that it can be sublimed. Each molecule is in a cube that keeps it over 9 Å from its images, with a dipole correction. The crystal's k-mesh is 2×2×1 for its energies, in a primitive cell of 9.7×11.6×17.1 Å, and repeats over at least 10.5 Å for its relaxation. PBE0's exact exchange is cut off at 7 Å in both phases. No other size of molecule was tried in the vapour. Its vibrations weren't calculated, so it has no vapour pressure, and the crystal's stability is untested.", "known_errors": ["In a check against measurements, rev-vdW-DF2 met our marks for enthalpies and temperatures, but missed our mark for changes between like compounds. They're mostly halides, carbonyls, cyclopentadienyls and β-diketonates, with no amide or alkoxide. Some vibrations, single points and gases' shapes were redone after its first scores.", "On 69 measured crystals the enthalpy's mean error was 13% in rev-vdW-DF2, 13% in r²SCAN-D4, 19% in r²SCAN+rVV10 and 11% in PBE0-D4, with biases of +8%, +3%, +17% and +3%. Part of that is the measurements', as two of one compound differ by 13% on average, in the 39 that have several. In rev-vdW-DF2 the change between 92 like pairs was off by 14 kJ/mol (81% of its mean size), with the right sign in 40 of the 53 changes of 10 kJ/mol or more.", "On 29, the kelvins at which a measured pressure is reached were off by 8%, 12%, 8% and 12%, in that order of methods, and the pressures by a mean 1.0, 1.6, 1.0 and 1.7 powers of ten. For the 16 metal-organics, hypothetical packings included, log10 of the calculated pressure over the measured one averaged +1.2, +1.9, +0.1 and +2.4, and 9 M(acac)3's entropies of sublimation were 12 to 20% too high, which r²SCAN+rVV10's high enthalpies offset.", "Hypothetical packings were off by 24% in 25 enthalpies and 15% in 6 temperatures, in rev-vdW-DF2. The worst temperature, ZrBr4's, was off by -44%.", "A second DFT program, our DFT code, repeated 44 early crystals' static energies on the same structures. It differed by a mean 1.5% in r²SCAN+rVV10, but was always lower in rev-vdW-DF2: by 4 to 7% for compounds with carbon, and by up to 18% for halides.", "In small crystals, 680 eV (six tested) or finer grids (five) moved the static energies by 0.6% at most. Another 3 Å on the least vacuum and the mesh's least repeat (eleven) moved them by up to 0.3%, or 2% in SbI3. A larger cell for the vibrations moved six crystals' entropies by up to 1.6%, and their lowest optical modes by up to 7%, but in 39 whose first cell had forces of over 0.04 eV/Å it moved the entropy by up to 6%, and in 17 of those a low mode by 10 to 58%. ", "For a random 30 early molecules of over 35 atoms, a longer search of the gas's shapes, from another seed, gained at most 0.6 kJ/mol (0.3% of the static energy). "], "spin": {"net_unpaired_electrons": "0", "about": "No other spin of the crystal's own molecule was calculated. The monomer's spin was chosen separately."}, "sublimation": [{"change": "Ga2(CH2SiMe3)4(OSiMe3)2, crystal → Ga2(CH2SiMe3)4(OSiMe3)2, gas", "static_energy_kJ_per_mol": {"rev-vdW-DF2": 160.9, "r²SCAN-D4": 139.2, "r²SCAN+rVV10": 155.0, "PBE0-D4": 141.1, "range": "21.7 kJ/mol, 15% of their mean size"}, "enthalpy_at_298_K_kJ_per_mol_guessed_as_2RT_less": {"rev-vdW-DF2": 156.0, "r²SCAN-D4": 134.2, "r²SCAN+rVV10": 150.0, "PBE0-D4": 136.2, "range": "21.8 kJ/mol, 15% of their mean size"}}, {"change": "1/2 Ga2(CH2SiMe3)4(OSiMe3)2, crystal → GaC11H31OSi3 (the monomer), gas", "static_energy_kJ_per_mol": {"rev-vdW-DF2": 158.2, "r²SCAN-D4": 155.6, "r²SCAN+rVV10": 165.3, "PBE0-D4": 157.8, "range": "9.7 kJ/mol, 6% of their mean size"}, "enthalpy_at_298_K_kJ_per_mol_guessed_as_2RT_less": {"rev-vdW-DF2": 153.2, "r²SCAN-D4": 150.7, "r²SCAN+rVV10": 160.3, "PBE0-D4": 152.8, "range": "9.6 kJ/mol, 6% of their mean size"}}], "parts_of_the_first_static_energy_kJ_per_mol": {"parting_the_rigid_molecules_in_rev-vdW-DF2": 167.3, "their_relaxing_in_the_gas_in_rev-vdW-DF2": -6.4, "the_D4_term_of_r²SCAN-D4": 108.2, "the_D4_term_of_PBE0-D4": 167.3}, "in_rev-vdW-DF2": {"mean_bonds_Å": {"relaxed_crystal": {"Ga–O": 1.996, "Ga–C": 1.98}, "gas": {"Ga–O": 1.996, "Ga–C": 1.977}}, "crystal": {"density_g_per_cm3": 1.192, "short_contacts_between_molecules_Å": {"H···H": 2.13, "C···H": 2.84, "Si···H": 3.36}, "space_group": "P-1", "hall_symbol": "-P 1", "cell_Å_and_degrees": [9.748, 11.593, 17.07, 103.855, 94.448, 94.55], "fractional_sites": "Ga 0.2809 0.6056 0.3083; Ga 0.2163 0.7663 0.1988; Si 0.5014 0.8436 0.3310; Si 0.0210 0.5011 0.1754; Si 0.4845 0.3921 0.3152; Si 0.0916 0.7273 0.4588; Si 0.3879 0.7992 0.0391; Si 0.0023 0.9779 0.1774; O 0.3500 0.7632 0.2935; O 0.1308 0.6192 0.2256; C 0.6369 0.7825 0.2649; C 0.5473 0.8291 0.4368; C 0.4842 0.0043 0.3340; C 0.0873 0.4180 0.0797; C 0.8509 0.5535 0.1481; C 0.9992 0.3984 0.2445; C 0.6037 0.4935 0.4006; C 0.5919 0.2868 0.2500; C 0.3547 0.3037 0.3603; C 0.0355 0.6926 0.5547; C 0.1708 0.8873 0.4831; C 0.9318 0.7092 0.3860; C 0.4690 0.9476 0.1048; C 0.5258 0.7207 0.9816; C 0.2495 0.8271 0.9641; C 0.8920 0.8654 0.0936; C 0.8829 0.0696 0.2426; C 0.1142 0.0820 0.1332; C 0.3945 0.4818 0.2528; C 0.2192 0.6214 0.4174; C 0.3059 0.7016 0.0995; C 0.1111 0.9026 0.2420; H 0.6468 0.6893 0.2672; H 0.7393 0.8328 0.2851; H 0.6101 0.7828 0.2010; H 0.5596 0.7362 0.4388; H 0.4680 0.8620 0.4768; H 0.6463 0.8827 0.4622; H 0.4498 0.0187 0.2744; H 0.5848 0.0582 0.3546; H 0.4100 0.0402 0.3768; H 0.0974 0.4730 0.0356; H 0.0126 0.3399 0.0509; H 0.1883 0.3848 0.0900; H 0.8614 0.6148 0.1080; H 0.8058 0.6005 0.2025; H 0.7763 0.4771 0.1157; H 0.9549 0.4414 0.3004; H 0.9289 0.3184 0.2137; H 0.0979 0.3667 0.2625; H 0.5459 0.5443 0.4480; H 0.6693 0.5583 0.3784; H 0.6732 0.4421 0.4298; H 0.6677 0.3370 0.2226; H 0.5274 0.2225 0.2000; H 0.6499 0.2352 0.2854; H 0.2896 0.3625 0.3986; H 0.4078 0.2534 0.3987; H 0.2857 0.2384 0.3131; H 0.1232 0.7029 0.6015; H 0.9579 0.7511 0.5808; H 0.9879 0.5996 0.5419; H 0.2034 0.9126 0.4286; H 0.2621 0.9016 0.5280; H 0.0960 0.9486 0.5094; H 0.9555 0.7264 0.3276; H 0.8567 0.7703 0.4121; H 0.8808 0.6174 0.3735; H 0.3941 0.9946 0.1427; H 0.5052 0.0064 0.0670; H 0.5589 0.9383 0.1454; H 0.4811 0.6369 0.9383; H 0.5788 0.7768 0.9469; H 0.6053 0.6976 0.0233; H 0.1594 0.8615 0.9939; H 0.2125 0.7434 0.9185; H 0.2881 0.8920 0.9311; H 0.9537 0.8035 0.0551; H 0.8320 0.9095 0.0538; H 0.8176 0.8113 0.1192; H 0.9414 0.1434 0.2890; H 0.8212 0.0146 0.2744; H 0.8101 0.1088 0.2062; H 0.1810 0.0346 0.0897; H 0.1817 0.1471 0.1814; H 0.0493 0.1332 0.1010; H 0.3252 0.4197 0.2038; H 0.4708 0.5263 0.2220; H 0.1776 0.5304 0.4189; H 0.3151 0.6421 0.4596; H 0.3815 0.6453 0.1191; H 0.2258 0.6388 0.0577; H 0.0448 0.8704 0.2837; H 0.1886 0.9713 0.2814"}, "gas": {"Ga2(CH2SiMe3)4(OSiMe3)2": {"search": "The learned potential OrbMol-v2 relaxed 40 shaken starts, with any groups turned, and no other isomer tried. DFT relaxed the shape that it has in the crystal's start, and the potential's lowest. The second ended lower, by 0.4 kJ/mol.", "ligand_atoms_at_bonding_distance": "Ga has 2 C and 2 O (×2)", "dipole_D": 0.23, "structure_Å": "Ga -0.120 0.715 1.548; Ga 0.048 -0.492 -1.190; Si -1.372 -2.314 1.252; Si 1.286 2.616 -0.725; Si -2.418 2.459 3.200; Si 2.807 -0.418 2.780; Si -2.513 -1.132 -3.298; Si 2.265 -1.392 -3.492; O -0.472 -1.029 0.666; O 0.719 1.125 -0.211; C -3.186 -2.077 0.819; C -1.221 -2.368 3.121; C -0.704 -3.901 0.510; C 0.141 3.318 -2.037; C 3.021 2.455 -1.433; C 1.332 3.762 0.760; C -2.611 1.121 4.515; C -4.090 3.299 2.960; C -1.186 3.743 3.823; C 3.723 -0.467 4.429; C 2.544 -2.190 2.195; C 3.889 0.460 1.515; C -2.203 -2.960 -2.937; C -4.371 -0.823 -3.200; C -1.954 -0.785 -5.065; C 1.735 0.212 -4.340; C 4.149 -1.467 -3.511; C 1.591 -2.843 -4.490; C -1.839 1.712 1.581; C 1.188 0.507 3.012; C -1.633 0.021 -2.095; C 1.651 -1.511 -1.716; H -3.599 -1.196 1.339; H -3.778 -2.953 1.130; H -3.343 -1.932 -0.260; H -1.619 -1.456 3.592; H -0.178 -2.497 3.449; H -1.804 -3.218 3.514; H 0.337 -4.072 0.827; H -0.727 -3.888 -0.591; H -1.304 -4.764 0.842; H -0.903 3.353 -1.687; H 0.169 2.725 -2.965; H 0.447 4.346 -2.295; H 3.227 3.284 -2.131; H 3.154 1.514 -1.987; H 3.784 2.483 -0.642; H 1.766 4.733 0.471; H 0.330 3.957 1.172; H 1.959 3.350 1.568; H -1.644 0.657 4.770; H -3.294 0.322 4.184; H -3.027 1.546 5.444; H -4.852 2.578 2.621; H -4.029 4.096 2.202; H -4.452 3.754 3.896; H -0.188 3.307 3.988; H -1.525 4.170 4.782; H -1.075 4.578 3.112; H 3.126 -0.978 5.202; H 4.683 -1.003 4.339; H 3.940 0.549 4.796; H 1.957 -2.220 1.264; H 2.022 -2.801 2.949; H 3.517 -2.670 1.999; H 3.423 0.435 0.519; H 4.876 -0.026 1.440; H 4.057 1.516 1.784; H -1.127 -3.197 -2.903; H -2.650 -3.582 -3.731; H -2.648 -3.279 -1.982; H -4.923 -1.470 -3.901; H -4.759 -1.019 -2.187; H -4.610 0.224 -3.448; H -0.893 -1.030 -5.230; H -2.096 0.277 -5.327; H -2.545 -1.385 -5.776; H 0.649 0.382 -4.266; H 1.988 0.176 -5.413; H 2.241 1.093 -3.916; H 4.513 -2.404 -3.060; H 4.585 -0.632 -2.938; H 4.546 -1.411 -4.538; H 0.490 -2.844 -4.532; H 1.907 -3.803 -4.049; H 1.962 -2.813 -5.527; H -1.754 2.509 0.820; H -2.610 1.017 1.201; H 1.425 1.529 3.365; H 0.625 0.034 3.840; H -2.318 0.284 -1.269; H -1.430 0.966 -2.630; H 2.440 -1.175 -1.020; H 1.464 -2.574 -1.479"}, "GaC11H31OSi3 (the monomer)": {"search": "The learned potential OrbMol-v2 relaxed 40 shaken starts, with its groups turned and its ligands swung about the metal. DFT relaxed the shape that it has in the crystal's start, and the potential's lowest. The second ended lower, by 3.1 kJ/mol.", "net_unpaired_electrons": 0, "ligand_atoms_at_bonding_distance": "Ga has 2 C and 1 O", "dipole_D": 1.64, "structure_Å": "Ga 0.409 0.386 0.842; Si 1.136 1.464 -2.191; Si 1.284 -2.692 0.703; Si -2.751 0.906 0.907; O 0.419 1.304 -0.718; C 1.268 3.297 -2.578; C 0.061 0.620 -3.483; C 2.858 0.699 -2.220; C -0.135 -3.168 1.849; C 2.715 -3.890 0.957; C 0.703 -2.793 -1.086; C -4.239 0.783 2.058; C -2.801 2.525 -0.045; C -2.808 -0.534 -0.312; C 1.832 -0.934 1.105; C -1.160 0.838 1.921; H 0.274 3.771 -2.563; H 1.710 3.470 -3.572; H 1.896 3.813 -1.835; H -0.960 1.035 -3.473; H -0.013 -0.464 -3.298; H 0.470 0.758 -4.498; H 3.509 1.148 -1.452; H 3.340 0.860 -3.199; H 2.825 -0.388 -2.044; H -1.013 -2.516 1.708; H 0.165 -3.096 2.907; H -0.461 -4.204 1.665; H 3.080 -3.860 1.996; H 3.562 -3.641 0.298; H 2.411 -4.926 0.737; H -0.156 -2.129 -1.277; H 0.388 -3.819 -1.338; H 1.505 -2.510 -1.787; H -4.238 1.599 2.798; H -5.184 0.842 1.494; H -4.238 -0.170 2.611; H -1.902 2.618 -0.676; H -2.830 3.389 0.638; H -3.690 2.580 -0.694; H -1.999 -0.452 -1.057; H -3.762 -0.542 -0.864; H -2.713 -1.510 0.193; H 2.695 -0.648 0.483; H 2.143 -0.896 2.164; H -1.235 0.114 2.750; H -0.987 1.832 2.372"}}}, "run_times": ["r²SCAN single point on a molecule, to choose its spin, in VASP (94 atoms): 77 s on 32 vCPUs (AMD EPYC).", "rev-vdW-DF2 relaxation of a crystal and its cell in VASP (188 atoms): 3,308 s on 16 vCPUs (Intel Xeon).", "single points on a crystal, up to r²SCAN+rVV10, in VASP (188 atoms): 1,334 s on 16 vCPUs (Intel Xeon).", "single points on a crystal, up to PBE0, in VASP (188 atoms): 5,254 s on 16 vCPUs (Intel Xeon).", "rev-vdW-DF2 single point on a molecule in its crystal's shape, in VASP (94 atoms): 303 s on 32 vCPUs (AMD EPYC).", "a search of a molecule's shapes, with the learned potential OrbMol-v2, 3 runs (47 to 94 atoms): 115 to 329 s each on 8 vCPUs (AMD EPYC, Intel Xeon).", "rev-vdW-DF2 relaxation of a molecule in VASP, 2 runs (94 atoms): 769 to 1,117 s each on 32 vCPUs (AMD EPYC).", "single points on a molecule, up to r²SCAN+rVV10, in VASP (94 atoms): 837 s on 32 vCPUs (AMD EPYC).", "single points on a molecule, up to PBE0, in VASP (94 atoms): 2,301 s on 32 vCPUs (AMD EPYC).", "r²SCAN single point on a molecule, to choose its spin, in VASP (47 atoms): 100 s on 16 vCPUs (AMD EPYC).", "rev-vdW-DF2 relaxation of a molecule in VASP, 2 runs (47 atoms): 424 to 2,602 s each on 16 vCPUs (AMD EPYC).", "single points on a molecule, up to r²SCAN+rVV10, in VASP (47 atoms): 431 s on 16 vCPUs (Intel Xeon).", "single points on a molecule, up to PBE0, in VASP (47 atoms): 240 s on 16 vCPUs (Intel Xeon)."]}